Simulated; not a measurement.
{"material": "amorphous SiO₂/largely crystalline HfO₂ with an oxide layer of 75% B and 25% Lu", "family": "dipole layers between amorphous silica and largely crystalline hafnia", "design": {"dopant": "Lu", "codopant": "B", "share": 75}, "added_cations_1e14_per_cm2": {"B": 5.44, "Lu": 1.81}, "method": "Learned potentials made this structure. NEP89 quenched the two films, and PET-MAD relaxed them, and then, with every mass set to 25 u, melted the middle of the stack at 5000 K, held it at 3200 K for 4.5 ps, cooled it to 1400 K in 9 ps and then to 100 K, and relaxed it. r²SCAN at 500 eV (PAW, Γ point, dipole correction) then relaxed it for up to 12 steps, towards 0.12 eV/Å. Atoms tagged 0 stayed where the potentials put them, and those tagged 2 moved as one body. The undoped stacks' and crystalline oxides' values were calculated beforehand in the DFT code, with the same PAW files. A threshold shift is the vacuum step of a blank, which is the same stack with a layer of HfO₂, less this stack's.", "check_against_measurements": "This method missed its check: for six elements, differences between mean shifts were 0.32 V off, where 0.25 was allowed and predicting no change gives 0.44. That supports a large change's direction, and not its size. The other quantities are unchecked. No measured shift was compared for B. No measured shift was compared for Lu.", "limits": "There is no silicon channel, gate metal or fixed charge, and the layer was put at the interface by hand. The potentials have no explicit long-range electrostatics. PET-MAD's energies favour large dipoles more than r²SCAN's do, so it probably exaggerates differences between layers. The slab's free faces can set its gap. The melt's height is fixed by an assumed volume for each oxide, which the added thickness mostly repeats.", "note": "This is one small glass. Its step scatters from glass to glass by 0.6 to 1.2 V, depending on the layer, so only the mean of many is a prediction. A state's shares are as the DFT code divides it among the atoms, and another division would give other shares.", "zero_of_the_shifts": "The blank only adds HfO₂ to HfO₂, which should shift nothing, yet its vacuum step lies 0.26 ± 0.05 V from that of the stack with no layer, for an unknown cause. So the zero of these shifts is unsure by about that much, and those from the blank were mostly more negative than the measured ones. This layer's mean shift is negative from the blank and positive from the stack with no layer, so the calculation doesn't show which way it moves a threshold.", "threshold_shift_of_all_cells_V": {"mean": -0.133, "standard_error": 0.079, "cells": 128, "mean_from_the_stack_with_no_layer": 0.132}, "r2SCAN": {"vacuum_step_hafnia_less_silica_eV": -0.66, "slab_gap_eV": 4.46, "highest_filled_state_shares": {"O": 0.93, "Si": 0.0, "Hf": 0.03, "B": 0.01, "Lu": 0.03}, "lowest_empty_state_shares": {"O": 0.35, "Si": 0.0, "Hf": 0.64, "B": 0.0, "Lu": 0.0}, "threshold_shift_V": 0.206, "largest_force_left_eV_per_angstrom": 0.136, "dopants": {"B": {"effective_coordination_number": 2.94, "oxygen_bond_angstrom": 1.368, "share_of_its_oxygens_on_Si": 0.12, "share_of_its_oxygens_on_Hf": 0.62}, "Lu": {"effective_coordination_number": 4.97, "oxygen_bond_angstrom": 2.211, "share_of_its_oxygens_on_Si": 0.22, "share_of_its_oxygens_on_Hf": 0.67}}, "Si_O_Si_bridges": 45, "oxygens_on_one_Si": 6, "O_O_bonds": 0}, "structure_from_the_learned_potentials": {"cell_angstrom": [10.5, 10.5, 29.0], "elements": "O O Si Si Si O O O Si O O Si O O Si O Si O Si Si O O O O O Si O Si O O O O Si O Si Si O O Si O O O O Si O O O O O O Si O O Si O O O O O O Si O Si O Si Si O O O Si Si O O O O O O O Hf O O Hf O Hf O Hf Hf O Hf O Hf Hf O O Hf O O O Hf O O O O O O Hf O O Hf O O Hf O O Hf O Hf O Hf O Hf Hf Hf O Hf O Hf O O O Hf O O O O O O O O O Hf O O Hf B B B O B Lu O O O O O B Lu O O O O B O O", "tags": "11100011100110011011101000011110000000100010011110101111001111101011100022111121112122111221121122212221122111211111211112212211121212112211111211111111111111111111", "positions_angstrom": [[5.041, 8.731, 10.534], [9.587, 0.797, 10.772], [0.775, 6.257, 11.11], [5.177, 0.056, 6.989], [10.236, 8.836, 7.375], [8.065, 0.122, 8.688], [3.144, 3.508, 12.418], [4.442, 6.98, 12.445], [6.182, 0.639, 12.766], [1.141, 4.42, 7.769], [4.697, 5.555, 5.809], [1.747, 3.306, 11.645], [7.677, 0.876, 13.332], [2.021, 5.082, 5.404], [1.091, 3.98, 6.202], [1.84, 7.259, 11.779], [4.151, 9.606, 14.508], [6.965, 6.523, 6.952], [9.109, 10.093, 9.802], [4.859, 4.831, 9.636], [1.041, 6.305, 9.507], [5.476, 10.496, 8.552], [8.059, 6.83, 9.336], [4.266, 1.364, 6.59], [8.49, 2.088, 6.959], [3.159, 6.142, 5.934], [2.283, 10.496, 5.619], [5.186, 10.294, 10.12], [0.937, 4.71, 11.591], [2.019, 2.639, 10.176], [5.393, 6.256, 10.12], [9.384, 10.019, 6.579], [2.674, 8.983, 6.132], [4.204, 9.258, 6.71], [2.622, 1.268, 6.602], [8.585, 3.684, 6.616], [8.774, 4.814, 7.796], [2.877, 6.382, 7.522], [2.395, 1.11, 9.783], [6.706, 0.15, 6.383], [2.934, 7.616, 5.25], [1.292, 8.655, 6.964], [1.494, 0.158, 10.75], [8.154, 0.487, 7.11], [1.854, 2.555, 6.024], [8.52, 9.007, 10.857], [3.239, 4.836, 9.505], [5.552, 9.892, 13.665], [5.209, 3.723, 10.773], [9.471, 7.399, 7.182], [4.776, 3.415, 12.344], [7.084, 4.106, 6.025], [7.074, 7.276, 11.809], [0.37, 0.728, 11.784], [6.309, 0.301, 11.168], [4.082, 8.79, 15.945], [10.009, 3.853, 5.769], [5.543, 4.683, 8.172], [3.11, 8.921, 13.453], [9.732, 6.761, 11.386], [8.374, 7.398, 10.785], [2.227, 4.936, 16.384], [2.943, 7.368, 12.986], [2.164, 1.002, 8.162], [5.469, 7.353, 11.277], [2.068, 5.464, 8.585], [2.366, 1.851, 16.282], [3.869, 0.714, 10.291], [10.395, 4.849, 15.39], [8.352, 6.4, 7.815], [6.032, 5.204, 6.699], [10.206, 9.215, 8.956], [9.296, 3.416, 22.105], [1.791, 10.276, 21.486], [7.488, 6.933, 18.479], [3.612, 0.609, 14.779], [2.098, 7.196, 17.673], [8.359, 4.084, 14.326], [3.233, 8.677, 21.935], [0.084, 10.218, 13.028], [7.521, 4.508, 19.933], [6.34, 7.094, 16.734], [9.875, 8.76, 23.75], [5.625, 3.772, 20.521], [1.821, 1.682, 23.411], [3.002, 1.64, 21.748], [3.364, 8.716, 17.956], [4.897, 5.683, 20.901], [6.435, 4.395, 15.147], [4.05, 3.458, 21.901], [8.608, 1.497, 21.9], [0.491, 0.165, 19.701], [10.461, 8.621, 19.27], [6.732, 4.832, 22.645], [5.854, 0.168, 20.907], [10.01, 3.737, 17.945], [9.687, 7.11, 21.864], [7.134, 7.823, 23.676], [5.858, 6.696, 22.724], [4.507, 1.626, 20.108], [9.802, 10.251, 21.61], [1.426, 3.632, 21.611], [1.902, 8.728, 23.565], [6.812, 2.063, 21.071], [5.023, 0.714, 17.468], [0.548, 7.003, 23.325], [1.645, 6.892, 21.626], [1.939, 1.72, 19.984], [6.212, 7.849, 19.703], [2.388, 5.274, 19.716], [1.814, 5.107, 23.634], [3.413, 1.718, 18.357], [9.282, 6.322, 14.081], [4.723, 7.079, 18.274], [8.359, 1.84, 14.953], [7.368, 9.398, 20.104], [8.641, 5.32, 21.866], [10.229, 2.249, 15.285], [0.652, 3.451, 19.695], [5.218, 1.925, 12.794], [1.156, 6.861, 19.601], [2.945, 5.253, 21.926], [0.433, 3.465, 23.305], [2.315, 10.407, 18.325], [8.304, 8.62, 22.271], [9.817, 1.5, 23.593], [8.606, 5.211, 18.398], [10.123, 5.263, 20.108], [9.262, 8.779, 17.162], [7.301, 10.413, 22.269], [3.584, 5.248, 17.802], [9.838, 5.29, 23.646], [10.11, 6.726, 17.963], [5.318, 8.468, 21.488], [7.356, 6.978, 21.237], [2.758, 8.234, 19.96], [3.863, 6.843, 22.986], [4.229, 0.101, 22.173], [7.619, 5.329, 16.624], [9.984, 0.401, 17.966], [0.87, 3.351, 16.428], [4.97, 9.62, 19.172], [4.648, 3.742, 18.664], [0.609, 10.35, 23.199], [9.278, 10.189, 17.053], [2.414, 0.851, 15.358], [9.304, 5.063, 14.569], [6.682, 2.595, 15.719], [9.86, 8.087, 18.134], [8.526, 8.203, 13.925], [0.789, 2.188, 12.367], [5.056, 5.483, 16.299], [2.423, 6.492, 14.184], [6.386, 9.115, 17.432], [0.086, 8.582, 14.694], [0.58, 9.775, 14.273], [1.02, 6.666, 15.628], [8.582, 0.146, 15.989], [9.919, 1.85, 20.217], [6.943, 7.566, 14.979], [5.47, 4.4, 13.401], [5.594, 10.086, 17.912], [2.045, 3.284, 18.208], [1.339, 0.044, 15.097]]}, "structure_after_r2SCAN": {"cell_angstrom": [10.5, 10.5, 29.0], "elements": "O O Si Si Si O O O Si O O Si O O Si O Si O Si Si O O O O O Si O Si O O O O Si O Si Si O O Si O O O O Si O O O O O O Si O O Si O O O O O O Si O Si O Si Si O O O Si Si O O O O O O O Hf O O Hf O Hf O Hf Hf O Hf O Hf Hf O O Hf O O O Hf O O O O O O Hf O O Hf O O Hf O O Hf O Hf O Hf O Hf Hf Hf O Hf O Hf O O O Hf O O O O O O O O O Hf O O Hf B B B O B Lu O O O O O B Lu O O O O B O O", "tags": "11100011100110011011101000011110000000100010011110101111001111101011100022111121112122111221121122212221122111211111211112212211121212112211111211111111111111111111", "positions_angstrom": [[4.933, 8.927, 10.576], [9.566, 0.808, 10.722], [0.712, 6.353, 11.074], [5.177, 0.056, 6.989], [10.236, 8.836, 7.375], [8.065, 0.122, 8.688], [3.154, 3.418, 12.327], [4.256, 7.211, 12.374], [6.196, 0.819, 12.668], [1.141, 4.42, 7.769], [4.697, 5.555, 5.809], [1.721, 3.391, 11.588], [7.703, 0.845, 13.288], [2.021, 5.082, 5.404], [1.091, 3.98, 6.202], [1.67, 7.491, 11.698], [3.94, 10.044, 14.32], [6.965, 6.523, 6.952], [9.09, 10.064, 9.8], [4.822, 4.953, 9.592], [1.039, 6.326, 9.482], [5.476, 10.496, 8.552], [8.028, 6.848, 9.322], [4.266, 1.364, 6.59], [8.49, 2.088, 6.959], [3.159, 6.142, 5.934], [2.283, 10.496, 5.619], [5.145, 10.446, 10.107], [1.03, 4.849, 11.621], [1.891, 2.723, 10.105], [5.11, 6.48, 9.961], [9.384, 10.019, 6.579], [2.674, 8.983, 6.132], [4.204, 9.258, 6.71], [2.622, 1.268, 6.602], [8.585, 3.684, 6.616], [8.774, 4.814, 7.796], [2.877, 6.382, 7.522], [2.37, 1.213, 9.766], [6.706, 0.15, 6.383], [2.934, 7.616, 5.25], [1.292, 8.655, 6.964], [1.516, 0.256, 10.769], [8.154, 0.487, 7.11], [1.854, 2.555, 6.024], [8.478, 8.996, 10.85], [3.214, 4.782, 9.479], [5.378, 10.203, 13.528], [5.268, 3.958, 10.783], [9.471, 7.399, 7.182], [4.772, 3.621, 12.311], [7.084, 4.106, 6.025], [6.881, 7.256, 11.667], [0.339, 0.84, 11.728], [6.307, 0.493, 11.085], [3.784, 9.304, 15.778], [10.009, 3.853, 5.769], [5.543, 4.683, 8.172], [2.948, 9.319, 13.236], [9.634, 6.671, 11.351], [8.275, 7.383, 10.816], [1.967, 5.44, 16.334], [2.785, 7.722, 12.88], [2.164, 1.002, 8.162], [5.314, 7.485, 11.196], [2.068, 5.464, 8.585], [2.319, 2.52, 15.994], [3.881, 0.944, 10.255], [10.244, 5.265, 15.073], [8.352, 6.4, 7.815], [6.032, 5.204, 6.699], [10.206, 9.215, 8.956], [8.965, 3.934, 21.935], [1.459, 10.795, 21.316], [7.216, 7.469, 18.346], [3.536, 1.11, 14.515], [1.824, 7.73, 17.524], [8.112, 4.775, 14.091], [2.902, 9.195, 21.764], [0.015, 10.406, 13.022], [7.184, 5.021, 19.763], [6.072, 7.614, 16.588], [9.544, 9.278, 23.579], [5.301, 4.286, 20.377], [1.49, 2.2, 23.241], [2.671, 2.158, 21.578], [3.047, 9.276, 17.779], [4.557, 6.201, 20.721], [6.256, 4.874, 15.04], [3.719, 3.977, 21.731], [8.276, 2.016, 21.73], [0.177, 0.681, 19.543], [10.138, 9.134, 19.089], [6.4, 5.351, 22.475], [5.523, 0.694, 20.753], [9.704, 4.292, 17.735], [9.356, 7.628, 21.694], [6.802, 8.342, 23.506], [5.527, 7.215, 22.554], [4.192, 2.153, 19.946], [9.47, 10.77, 21.44], [1.095, 4.15, 21.441], [1.571, 9.246, 23.395], [6.477, 2.591, 20.93], [4.703, 1.234, 17.28], [0.216, 7.521, 23.154], [1.313, 7.41, 21.456], [1.611, 2.234, 19.85], [5.909, 8.389, 19.54], [2.047, 5.761, 19.512], [1.482, 5.626, 23.464], [3.115, 2.26, 18.197], [9.13, 7.063, 14.241], [4.437, 7.648, 18.103], [8.178, 2.305, 14.685], [7.05, 9.94, 19.934], [8.31, 5.838, 21.696], [9.964, 2.673, 15.166], [0.3, 3.955, 19.521], [5.55, 2.282, 12.792], [0.867, 7.372, 19.422], [2.613, 5.771, 21.755], [0.102, 3.983, 23.135], [1.991, 10.958, 18.14], [7.972, 9.138, 22.101], [9.486, 2.018, 23.423], [8.311, 5.728, 18.259], [9.782, 5.785, 19.943], [8.885, 9.275, 17.013], [6.969, 10.932, 22.099], [3.363, 5.836, 17.647], [9.506, 5.809, 23.476], [9.821, 7.239, 17.775], [4.986, 8.986, 21.317], [7.022, 7.502, 21.073], [2.438, 8.769, 19.788], [3.532, 7.362, 22.816], [3.898, 0.619, 22.002], [7.381, 5.874, 16.474], [9.665, 0.908, 17.792], [0.631, 3.85, 16.243], [4.651, 10.163, 19.01], [4.288, 4.257, 18.511], [0.278, 10.868, 23.029], [8.988, 10.683, 16.905], [2.379, 1.472, 15.127], [9.095, 5.708, 14.427], [6.637, 3.08, 15.609], [9.535, 8.578, 17.972], [8.423, 9.133, 14.368], [0.695, 2.323, 12.297], [4.836, 5.97, 16.167], [2.27, 6.969, 14.158], [6.085, 9.655, 17.281], [0.12, 9.165, 14.97], [0.573, 10.242, 14.303], [0.756, 7.129, 15.501], [8.371, 0.572, 15.75], [9.577, 2.354, 20.029], [6.709, 8.155, 14.89], [5.211, 4.736, 13.364], [5.278, 10.617, 17.75], [1.62, 3.654, 18.035], [1.284, 0.691, 14.93]]}, "run_times": ["melt and quench of 2 cells with the learned potential PET-MAD, 64 runs (164 atoms): 1,990 to 3,538 s each on 4 vCPUs (AMD EPYC, Intel Xeon).", "r²SCAN relaxation, 128 runs (164 atoms): 103 to 1,039 s each on 16 vCPUs (AMD EPYC, Intel Xeon).", "HSE06 single point, 4 runs (164 atoms): 439 to 869 s each on 16 vCPUs (AMD EPYC, Intel Xeon)."]}